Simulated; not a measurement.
{"formula": "TiFe4Pd", "space_group": "F-43m", "property": "magnetic ground state among collinear orders", "method": {"name": "r²SCAN", "program": "dft", "known_error": "On metals of V to Ni other than oxides and halides in our tests, it told rightly whether a magnet has a net moment or is an antiferromagnet in 82 of 96, made strong magnets' net moments 14% too large on average, and gave moments to 13 of 22 that have no magnetic order. Its competing phases and elements may have used any of our builds. Put on one zero, their energies agreed within 0.13 meV per atom in nine of ten, but about one magnetic run in fifty ended in another state."}, "notes": ["The moments are spins alone, and a site's is that within a sphere whose radius is about 0.4 of its atom's shortest bond.", "Moments that are too large can reverse the polarisation's sign, as they do in iron.", "r²SCAN puts the magnetic metals Cr, Fe and Co too low in energy beside many of their compounds, so one that has been made can seem unstable, most of all where that element is among its competing phases.", "In our tests r²SCAN made most magnetic metals' net moments too large, a few by over half. A weak moment can be several times too large, and even a large one may not be real."], "caution": "Some of these results are doubtful; see the notes after them.", "values": {"magnetic_order": "ferrimagnetic", "kind_of_order_is_decided_in_this_method": true, "net_moment_μB_per_formula_unit": 9.27, "magnetisation_T": 1.37, "site_moments_μB": {"Ti": -1.09, "Fe": 2.69, "Pd": 0.31}, "spin_polarisation_at_fermi_level_percent": -75, "list_of_orders": [{"order": "the ground state's order (spins opposed in none of the Fe–Fe pairs at 2.40 Å, none at 2.42 Å and all of the Fe–Ti pairs at 2.82 Å)", "energy_meV_per_magnetic_atom": 0}, {"order": "spins opposed in none of the Fe–Fe pairs at 2.40 Å, half at 2.42 Å and 3/4 of the Fe–Ti pairs at 2.82 Å (0.3 μB on Ti)", "energy_meV_per_magnetic_atom": 136}, {"order": "spins opposed in none of the Fe–Fe pairs at 2.40 Å and 2/3 at 2.42 Å (no moment on Ti)", "energy_meV_per_magnetic_atom": 182}]}, "structure": {"cell": {"a": 6.808}, "sites": [["Ti", "4a", 0, 0, 0], ["Fe", "16e", 0.6255, 0.6255, 0.6255], ["Pd", "4c", 0.25, 0.25, 0.25]], "relaxed_in": "r²SCAN", "starting_structure": "a calculated one from the Alexandria database"}, "ground_state": {"method": "r²SCAN", "program": "dft", "energy_above_hull_meV_per_atom": 93}, "notes_on_the_results": {"notes": ["By their coarse meshes of k-points, the list's energies can be several meV off.", "The polarisation is averaged over about 0.1 eV, and is negative since it favours the minority spin.", "This is the lowest state found from 13 collinear starts. The list's distances and energies, per Fe, are from rougher runs with fewer k-points, on the structure relaxed from parallel spins. Some spins of a parallel start turned over by themselves, so there is no relaxed parallel state to compare with. The list leaves out further states, from +220 up."]}}